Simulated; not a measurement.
{"formula": "Zn2SeS", "space_group": "P-4m2", "property": "point defect", "of": {"defect": "Li on Zn's site"}, "method": {"name": "DD-RSH-CAM supercell at one k-point, with the atoms held where r²SCAN left them after a search in PBEsol, and corrected for its size", "program": "VASP 6.6.1, with our DFT code for the band gap and the permittivities, and pydefect 0.10.1 for the correction", "known_error": "Four deep acceptors' levels were 0.4 to 1.2 eV deeper than measured."}, "notes": ["Charges from +1 to −1 were calculated, in a supercell of 48 atoms whose images lie 10.3 Å apart. There, at one mean-value k-point, away from Γ, VASP relaxed ten defect structures with PBEsol, and then, with r²SCAN, the best at each charge that the defect held. A relaxation stops, often at its first step in the second functional, once it is predicted to gain under 4 meV more in the first or 8 meV in the second, and that gain is counted. One that runs out of steps may have up to 50 meV left. The size correction (after Kumagai and Oba) uses a static permittivity of 9.0.", "The remaining notes are on the crystal's structure and ground state.", "The gap in r²SCAN is typically 20 to 30% too narrow, by our tests."], "caution": "Some of these results are doubtful; see the notes after them.", "structure": {"cell": {"a": 3.909, "c": 5.527}, "sites": [["Zn", "2g", 0, 0.5, 0.2629], ["Se", "1a", 0, 0, 0], ["S", "1c", 0.5, 0.5, 0.5]], "relaxed_in": "r²SCAN", "starting_structure": "a calculated one from the Materials Project"}, "values": {"stable_charges": null, "transition_levels": null}, "ground_state": {"method": "r²SCAN", "program": "our DFT code", "energy_above_hull_meV_per_atom": 10, "magnetic_order": "none"}, "notes_on_the_results": {"notes": ["VASP then ran DD-RSH-CAM on three of the defect's structures and on the perfect cell, with the atoms held. Those are the states that were stable in r²SCAN or might become so, and the hybrid hasn't tested any other charge. The valence-band top is the perfect cell's highest level, moved by r²SCAN's step from its k-point to the true top, and the gap of 3.4 eV is DD-RSH-CAM's by our DFT code. DD-RSH-CAM's share of exact exchange falls from 100% at short range to 17% at long range, which is the inverse of the crystal's electronic permittivity, and is half way between at 0.4 Å.", "Its levels in DD-RSH-CAM aren't settled, since at a charge of 0 a carrier has a wide orbital, which in so small a cell gains up to 0.3 eV too much by exchange with itself.", "Counting from the valence-band top, the study from r²SCAN's energies, in HSE06's gap of 2.8 eV, has (0/−1) at 0.39 eV. That puts (0/−1) 2.36 eV below HSE06's conduction-band bottom. That study's energy at a charge of 0 isn't plain r²SCAN's, whose self-interaction tends to spread a carrier. The trapped hole's energy is taken from its orbital, as calculated in the same structure without that carrier.", "These further numbers aren't settled. By DD-RSH-CAM's own states, at +1, 0 and −1, (+1/0) lies 0.05 eV above the valence-band top, and (0/−1) lies 0.46 eV above the valence-band top. The energy of so spread a hole depends on the cell. At its one k-point, the perfect crystal's highest filled level lies 0.10 eV below the valence-band top, and the hole gains up to 0.30 eV by exchange with itself."]}, "run_times": {"this_property": ["Our DFT code, r²SCAN DFPT permittivity and Born charges with their ground state (4 atoms, 245 k-points, further k-points of its own for the field's response): 27 s on 4 vCPUs (AMD EPYC).", "Our DFT code, RPA@r²SCAN dielectric matrix at one q-point with its ground state (4 atoms, 4 k-points, 758 empty bands, 150 eV screening cutoff): 7 s on 4 vCPUs (AMD EPYC).", "Our DFT code, DD-RSH-CAM single point (4 atoms, 108 k-points): 12 s on 16 vCPUs (Intel Xeon).", "Our DFT code, r²SCAN single point (4 atoms, 96 k-points): 10 s on 4 vCPUs (AMD EPYC 7R43).", "Our DFT code, HSE06 single point (4 atoms, 108 k-points): 9 s on 16 vCPUs (Intel Xeon).", "Our DFT code, r²SCAN single point with band energies (4 atoms, 216 k-points, bands at 4 k-points): 4 s on 4 vCPUs (AMD EPYC 9R45).", "Our DFT code, r²SCAN DFPT Γ-point phonons, permittivity and Born charges with their ground state (4 atoms, 245 k-points, further k-points of its own for the field's response): 20 s on 4 vCPUs (AMD EPYC 9R45).", "pydefect, finite-size charge corrections, 14 runs: 2 to 3 s each on 4 vCPUs, summing to 29 s.", "Its runs, timed or not, include those on the perfect crystal, and the semilocal search for the defect's structures."]}}